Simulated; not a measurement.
{"formula": "Ag2AuZn8", "space_group": "C2/m", "property": "optical response and colour of a metal", "method": {"name": "r²SCAN", "program": "dft", "known_error": "In our tests on 21 metals, its reflectance near 633 nm missed the measured one by 4 percentage points in the median, but by 19 to 28 in copper, TiN and AuAl₂, and in an earlier test by 38 in VN."}, "notes": ["The spectrum is that of independent particles, without local fields or spin–orbit coupling. The free electrons' damping isn't calculated, but taken as 0.1 eV. The transitions between bands are smeared by 0.1 eV, and their lifetimes, which would smooth peaks and dips, are left out.", "A reflectance is a flat surface's at normal incidence, and the colour is that of its mirror reflection in daylight. They and ε are means over polarisations. The film is free-standing and has that mean ε, and the sunlight is AM1.5G. The sphere is far smaller than the wavelength, and a value for a range is a mean over photon energy.", "The lowest plasmon is taken as the first energy at which ε₁ rises through zero with an ε₂ under 2, or under 5 if that zero is sharp. The strongest peak of energy loss can lie far higher. Over 8 eV ε₁ often grazes zero, so the plasmon can be many eV wide, and another zero could have counted. Its energy hasn't been tested against measurement."], "values": {"unscreened_plasma_energy_of_free_electrons_eV": 6.37, "least_unscreened_plasma_energy_over_polarisations_eV": 5.46, "polarisation_of_plasmon_and_onset": "in the direction in which the crystal conducts best", "lowest_plasmon_eV": 10.91, "interband_onset_eV": null, "reflectance_percent": {"450 nm": 76, "550 nm": 74, "633 nm": 73, "650 nm": 73}, "permittivity_at_633_nm": {"ε1": -19, "ε2": 27}, "interband_ε2": {"0.5 eV": 103, "0.75 eV": 66, "1 eV": 51, "1.25 eV": 38, "1.5 eV": 34, "2 eV": 26, "3 eV": 9.8, "5 eV": 2.9}, "plasmonic_quality_−ε1/ε2_at_633_nm": 0.68, "colour_CIELAB": {"L*": 89, "a*": 0, "b*": -1, "C*": 1}, "sunlight_absorbed_by_an_opaque_piece_percent": 23, "daylight_through_a_10_nm_film_percent": 15, "width_of_hyperbolic_range_eV": 0.0, "absorption_of_a_small_sphere_in_water_um2_per_um3": {"400 to 700 nm": 9.5, "700 to 1350 nm": 2.8}, "mean_interband_ε2_from_800_to_2500_nm": 54}, "structure": {"cell": {"a": 6.466, "b": 12.181, "c": 4.906, "beta": 113.35}, "sites": [["Ag", "4g", 0, 0.3023, 0], ["Au", "2c", 0, 0, 0.5], ["Zn", "4h", 0, 0.2192, 0.5], ["Zn", "4i", 0.4349, 0, 0.7271], ["Zn", "8j", 0.2146, 0.1134, 0.2239]], "relaxed_in": "r²SCAN", "starting_structure": "a calculated one from the Alexandria database"}, "ground_state": {"method": "r²SCAN", "program": "dft", "energy_above_hull_meV_per_atom": 102, "magnetic_order": "none"}, "notes_on_the_results": {"notes": ["The free electrons' plasma energy is 6.37 eV (6.8 nearly perpendicular to the bc plane, 6.8 along b and 5.5 at 6° from c). The plasmon is given for light polarised in the direction in which the crystal conducts best. With the transitions between bands, the lowest plasmon lies at 10.91 eV, where that polarisation's ε₁ rises through zero and ε₂, with the free electrons' part, is 1.4.", "For light polarised in the direction in which the crystal conducts best, the ε₂ of the transitions between bands is already over 1 at 0.3 eV, the lowest energy that is looked at, so no onset is given. A clear window, in which it stays under 1 just above the plasmon, is looked for only where the plasmon lies under 5 eV.", "At 633 nm, depending on the polarisation, the reflectance runs from 69 to 76%, a contrast of 7 points.", "The absorption of a small sphere of it in water has no strong, clear peak between 0.5 and 5 eV, but rises to 181 μm² per μm³ by 5 eV. The sphere's plasmon needs ε₁ near −3.5 and a small ε₂."]}, "run_times": {"this_property": ["r²SCAN single point with independent-particle optics (11 atoms, 360 k-points, 133 bands, k·p interpolation between the k-points): 35 s on 16 vCPUs (AMD EPYC)."]}}